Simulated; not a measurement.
{"formula": "La3CoSn", "space_group": "Pm-3m", "property": "relaxed structure and formation energy", "method": {"name": "r²SCAN", "program": "dft", "known_error": "On alloys and other crystals with few anions or none in our tests, it missed measured formation enthalpies by 0.05 eV per atom and volumes by 1.5% on average. Its competing phases and elements may have used any of our builds. Put on one zero, their energies agreed within 0.13 meV per atom in nine of ten, but about one magnetic run in fifty ended in another state."}, "notes": ["A learned potential took the relaxation's first steps, and DFT finished it. No distortion of lower symmetry was looked for, except any that an order of spins or orbitals brings, so the crystal may be unstable against one.", "The values with spin–orbit coupling rest on a further run, with no atom moved. All the others leave it out.", "The hull is built from a list of measured and predicted phases of these elements, in the same method. Most of those were relaxed by a learned potential and then loosely by DFT, which in a few left the potential's cell as it was.", "In our tests the cohesive energies of 22 transition metals missed by 0.4 eV per atom on average, and a compound carries its elements' errors in proportion.", "The states at the Fermi level are averaged over about 0.1 eV.", "The formation energy is relative to double hcp La, ferromagnetic fcc Co (lower in r²SCAN than its usual form) and grey Sn.", "Our list of phases has no other structure of this formula, so none was compared.", "r²SCAN puts the magnetic metals Cr, Fe and Co too low in energy beside many of their compounds, so one that has been made can seem unstable, most of all where that element is among its competing phases. In our tests, the formation energies of CoSb, Co₂P, Zr₂Co, HfCo₂, FeGe, FeSi and Cr₃Si lay about 0.1 to 0.2 eV per atom above measured ones, but those of Pt's alloys with Cr or Fe (CrPt₃, FePt, FePt₃ and Fe₃Pt) lay about as far below. r²SCAN puts grey tin, the reference for Sn, about 0.1 eV per atom too far below white tin, the metal (against the real difference in Mehl et al., arXiv:2010.07168). So a metal's formation energy can be about 0.1 eV too high for each Sn atom, as our fit to measured intermetallics also finds, with a wide scatter. That changes its energy above the hull only where elemental Sn is a competing phase."], "structure": {"cell": {"a": 5.283}, "sites": [["La", "3c", 0, 0.5, 0.5], ["Co", "1b", 0.5, 0.5, 0.5], ["Sn", "1a", 0, 0, 0]], "relaxed_in": "r²SCAN", "before_relaxation": {"source": "a calculated one from the Alexandria database", "space_group": "Pm-3m", "cell": {"a": 5.303}, "sites": [["La", "3c", 0, 0.5, 0.5], ["Co", "1b", 0.5, 0.5, 0.5], ["Sn", "1a", 0, 0, 0]]}}, "values": {"formation_energy_eV_per_atom": -0.46, "energy_above_hull_meV_per_atom": 30, "cohesive_energy_eV_per_atom": 4.42, "band_gap_eV": 0.0, "states_at_fermi_level_per_eV_per_atom": 0.66, "unenhanced_sommerfeld_coefficient_mJ_per_K2_per_mol_of_atoms": 1.56, "density_g_per_cm3": 6.69, "volume_Å3_per_atom": 29.5, "magnetic_order": "none", "formation_energy_with_spin_orbit_eV_per_atom": -0.46, "band_gap_with_spin_orbit_eV": 0.0, "states_at_fermi_level_with_spin_orbit_per_eV_per_atom": 0.67, "dimensions_of_bonding": 3, "is_polar": false, "nearest_neighbours_Å": {"La–Co": 2.64, "La–Sn": 3.74}, "neighbours": {"La": "2 Co at 2.64 Å (180° apart), 8 La at 3.74 Å and 4 Sn at 3.74 Å", "Co": "6 La at 2.64 Å [octahedron]", "Sn": "12 La at 3.74 Å [cuboctahedron]"}, "lowest_mixture_of_other_formulas": [{"formula": "La5CoSn2", "space_group": "Pbam", "share_of_atoms": 0.8, "formation_energy_eV_per_atom": -0.594, "structure_is_from": "Alexandria"}, {"formula": "LaCo", "space_group": "P6_3/mmc", "share_of_atoms": 0.2, "formation_energy_eV_per_atom": -0.07, "structure_is_from": "our own calculations"}], "energy_above_that_mixture_meV_per_atom": 30}, "notes_on_the_results": {"notes": ["The relaxed crystal is itself among the listed phases, one from Alexandria.", "No lower state came from starting with parallel or opposed spins. The first, coarse run had moments, which died in the relaxation."]}, "run_times": {"relaxation_and_ground_state": ["The learned potential PET-OMat, first guess at the structure, which DFT may not use (5 atoms): 9 s on 4 vCPUs (AMD EPYC).", "r²SCAN single point, 10 runs: from 5 s (5 atoms, 256 k-points, light settings) to 40 s (10 atoms, 128 k-points, spin-polarised, light settings) on 4 vCPUs (AMD EPYC), summing to 2.2 min.", "r²SCAN relaxation, 2 runs (5 atoms, 256 k-points, spin-polarised, 4 steps): 16 to 18 s each on 4 vCPUs (AMD EPYC).", "r²SCAN single point with band energies (5 atoms, 500 k-points, bands at 68 k-points): 13 s on 4 vCPUs (AMD EPYC).", "r²SCAN single point with density of states (5 atoms, 128 k-points, 1,024-point k-mesh for the density of states): 9 s on 4 vCPUs (AMD EPYC).", "r²SCAN+SOC single point with density of states (5 atoms, 128 k-points, 1,024-point k-mesh for the density of states): 10 s on 16 vCPUs (AMD EPYC).", "Together these used 16 vCPU-minutes."]}}